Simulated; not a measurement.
{"material": "amorphous Si₂₂As₈Te₇₀", "family": "selector and phase-change alloys", "design": {"base": "Te", "second": "Si", "second_percent": 22, "third": "As", "third_percent": 8, "fourth": null, "fourth_percent": 0}, "nominal_atomic_percent": {"As": 8.0, "Si": 22.0, "Te": 70.0}, "method": "One cell of this glass, which learned potentials quenched from the melt and DFT then relaxed. One cell's values scatter about the glass's. The melts were cooled under a load, which was chosen to bring six trial glasses near their measured densities. So fast a quench leaves more disorder than a real glass has, and the composition may really crystallise or unmix. VASP then calculated the cells in r²SCAN+rVV10 at one k-point, without spin. A cell counts as relaxed if no force is over 0.15 eV/Å. A learned potential proposes how the ions follow a strain or a field, and directions in which it slides are pinned. That can leave one cell's modulus a fifth too high. The moduli are Voigt's averages, an upper bound. Neighbours are counted within 0.4 Å of the sum of their covalent radii but not across four-membered rings, and their means are over the atoms. The mean bond length averages each kind of bond's median. The formation energy is from the elements' crystals and molecules, whose runs had their own cutoff and k-meshes, with no correction. The electrons' responses are plain r²SCAN's. The spectrum is of independent electrons on a finer mesh, with the empty bands raised by HSE06's shift. Tauc's line is fitted where α is 100,000 to 400,000 per cm. The index is at 1550 nm, from that spectrum alone. The index leaves out the defects' absorption, below the Tauc gap or under 0.25 eV in r²SCAN. A nearly gapless cell's index can be a fifth from the others'.", "check_against_measurements": {"summary": "Against measurements on chalcogenide films and glasses, this method's mean error, and its root-mean-square error in a change, were: density 3% low and 4% (32 cases, and 1 with no value); Young's modulus 14% low and 20% (32 cases); index 7% high and 11% (18 cases); dielectric constant κ 4% high and 24% (8 cases, and 2 with no value); Tauc gap 22% low and 29% (27 cases). Over amorphous materials of all sorts, they were 1% high and 2% for 50 bond lengths, and 1% high and 13% for 53 coordination numbers. Between like materials the Tauc gap did no better than predicting no change. There were too few cases to judge dielectric constant κ. No formation energy or thermal conductivity was compared.", "properties": {"density": {"bar": "met", "least_change_taken_as_resolved": "10%"}, "Young's modulus": {"bar": "missed, with an error in a change of 20%, against a bar of 13% and 44% for predicting no change", "least_change_taken_as_resolved": "22%"}, "refractive index": {"bar": "missed, with an error in a change of 11%, against a bar of 3.5% and 22% for predicting no change", "least_change_taken_as_resolved": "13%"}, "mean bond length": {"bar": "missed, with an error in a change of 2.7% among films, against a bar of 2% and 22% for predicting no change", "least_change_taken_as_resolved": "4%"}, "mean coordination number": {"bar": "missed, with an error in a change of 13% (15% among films), against a bar of 10% and 69% for predicting no change", "least_change_taken_as_resolved": "17%"}}, "failed": {"Tauc gap, between like materials": "an error in a change of 29%, against a bar of 9% and 24% for predicting no change"}}, "atoms_in_the_cell": {"As": 8, "Si": 22, "Te": 70}, "density_g_per_cm3": 4.906, "youngs_modulus_gpa": 17.922, "mean_coordination": 2.58, "mean_bond_length_angstrom": 2.602, "formation_energy_ev_per_atom": 0.06, "static_dielectric_constant": 18.44, "refractive_index": 3.782, "tauc_gap_ev": 0.782, "bulk_modulus_gpa": 15.146, "shear_modulus_gpa": 6.878, "electronic_dielectric_constant": 12.307, "hse06_gap_between_levels_at_gamma_ev": 0.732, "failures": [], "structure_from_the_learned_potential": {"cubic_cell_side_angstrom": 15.082, "positions_angstrom": {"As": [[5.994, 11.981, 13.277], [4.069, 0.77, 8.064], [11.372, 5.172, 6.556], [4.457, 3.268, 14.379], [14.413, 6.387, 4.828], [14.472, 10.178, 0.679], [2.998, 6.26, 5.699], [10.028, 6.008, 8.503]], "Si": [[6.953, 7.635, 1.834], [13.82, 12.356, 12.012], [5.129, 7.393, 5.604], [3.191, 2.672, 12.438], [13.117, 9.805, 2.654], [6.519, 9.936, 14.381], [4.967, 8.258, 13.809], [5.457, 1.148, 13.916], [12.485, 13.002, 2.447], [5.454, 14.752, 0.71], [4.68, 14.02, 6.68], [8.314, 7.064, 7.224], [11.223, 12.352, 9.299], [1.41, 7.427, 4.37], [14.078, 10.715, 4.608], [10.718, 3.596, 13.949], [6.565, 6.555, 3.901], [13.009, 3.767, 10.259], [10.242, 3.046, 6.585], [7.661, 14.204, 8.379], [13.41, 10.041, 11.801], [13.67, 12.436, 0.535]], "Te": [[12.461, 4.636, 0.315], [0.768, 3.083, 13.051], [9.943, 5.251, 12.206], [7.934, 9.624, 10.18], [6.5, 1.285, 9.006], [3.6, 2.568, 6.252], [3.767, 10.144, 3.337], [1.55, 4.93, 9.33], [14.096, 13.22, 4.381], [4.317, 0.71, 2.667], [2.615, 9.166, 13.873], [13.161, 13.799, 10.05], [0.424, 10.747, 8.908], [0.2, 4.185, 3.685], [11.32, 10.0, 10.302], [9.34, 7.446, 0.961], [7.034, 4.208, 12.079], [2.65, 2.25, 0.962], [8.905, 2.968, 0.503], [2.366, 7.439, 2.063], [4.203, 12.671, 0.032], [5.968, 6.342, 7.75], [8.219, 13.296, 13.933], [5.675, 4.271, 3.21], [3.893, 0.254, 12.154], [11.833, 1.56, 12.908], [8.867, 9.244, 13.862], [5.513, 6.335, 0.243], [5.191, 7.147, 11.556], [5.179, 9.65, 10.399], [0.0, 1.871, 7.113], [12.935, 5.575, 12.005], [13.551, 4.886, 8.022], [13.812, 1.237, 0.873], [11.406, 0.836, 7.044], [0.734, 5.626, 0.672], [10.519, 4.404, 2.478], [7.747, 14.045, 1.462], [6.185, 13.847, 4.693], [11.109, 12.129, 6.78], [1.377, 9.863, 5.204], [12.696, 7.361, 3.005], [1.078, 13.02, 12.673], [15.047, 2.197, 10.509], [12.87, 8.931, 14.05], [7.763, 1.612, 12.918], [8.29, 9.581, 7.437], [12.865, 9.855, 6.658], [0.012, 8.599, 10.588], [8.847, 14.566, 6.126], [8.605, 3.762, 8.413], [0.485, 14.104, 0.57], [9.18, 2.556, 4.341], [13.492, 2.292, 4.847], [5.477, 9.907, 5.614], [11.028, 2.174, 10.358], [3.978, 3.874, 10.344], [9.285, 13.76, 10.257], [8.918, 6.804, 4.787], [12.098, 12.935, 13.743], [2.514, 13.409, 5.588], [2.367, 12.077, 10.292], [6.36, 2.95, 5.53], [11.439, 0.15, 1.942], [2.316, 7.25, 8.033], [6.48, 10.152, 1.872], [1.687, 6.616, 13.296], [5.821, 12.49, 8.372], [10.891, 11.063, 2.694], [0.742, 14.271, 7.533]]}}, "structure_relaxed_by_dft": {"cubic_cell_side_angstrom": 15.089, "positions_angstrom": {"As": [[5.984, 11.979, 13.187], [4.191, 0.823, 7.988], [11.425, 5.198, 6.73], [4.372, 3.294, 14.369], [14.369, 6.457, 4.927], [14.555, 10.152, 0.707], [2.965, 6.23, 5.636], [9.933, 6.039, 8.605]], "Si": [[6.975, 7.701, 1.868], [13.885, 12.365, 11.995], [5.078, 7.399, 5.572], [3.149, 2.594, 12.413], [13.13, 9.773, 2.624], [6.565, 9.936, 14.327], [5.016, 8.245, 13.787], [5.448, 1.203, 13.935], [12.509, 12.996, 2.438], [5.544, 14.804, 0.719], [4.766, 14.09, 6.558], [8.253, 7.118, 7.304], [11.279, 12.29, 9.298], [1.372, 7.435, 4.338], [14.104, 10.657, 4.573], [10.55, 3.561, 14.016], [6.597, 6.585, 3.921], [12.93, 3.75, 10.511], [10.34, 3.034, 6.7], [7.716, 14.182, 8.255], [13.517, 10.047, 11.78], [13.709, 12.392, 0.538]], "Te": [[12.254, 4.671, 0.387], [0.74, 2.845, 13.065], [9.858, 5.345, 12.357], [7.809, 9.752, 10.239], [6.594, 1.213, 9.047], [3.804, 2.773, 6.304], [3.774, 10.068, 3.184], [1.444, 4.646, 9.105], [14.111, 13.168, 4.385], [4.376, 0.722, 2.687], [2.636, 9.088, 13.943], [13.15, 13.809, 10.065], [0.326, 10.751, 8.825], [0.019, 4.233, 3.737], [11.328, 9.988, 10.419], [9.394, 7.608, 1.048], [7.05, 4.392, 11.987], [2.651, 2.353, 1.095], [8.632, 3.018, 0.472], [2.456, 7.062, 2.099], [4.318, 12.689, 0.014], [5.892, 6.375, 7.74], [8.146, 13.469, 13.757], [5.876, 4.274, 3.118], [4.008, 0.213, 12.125], [11.679, 1.483, 13.042], [8.967, 9.33, 13.917], [5.63, 6.348, 0.235], [5.098, 7.112, 11.523], [5.05, 9.653, 10.408], [15.016, 1.872, 7.056], [13.015, 5.437, 12.407], [13.387, 5.259, 8.479], [14.185, 1.129, 1.208], [11.405, 0.74, 7.098], [0.636, 5.566, 0.592], [10.149, 4.571, 2.452], [7.867, 14.031, 1.346], [6.229, 13.739, 4.563], [11.15, 12.017, 6.759], [1.414, 9.889, 5.119], [12.705, 7.34, 3.02], [1.116, 13.182, 12.563], [14.944, 2.103, 10.538], [13.018, 8.888, 14.029], [7.713, 1.762, 12.873], [8.258, 9.626, 7.515], [12.834, 9.752, 6.59], [0.165, 8.656, 10.612], [8.946, 14.545, 5.993], [8.592, 3.763, 8.427], [0.606, 13.966, 0.508], [9.43, 2.524, 4.335], [13.275, 2.423, 4.938], [5.297, 9.944, 5.514], [10.921, 2.205, 10.5], [3.871, 3.742, 10.268], [9.327, 13.748, 10.138], [8.922, 6.864, 4.879], [12.156, 12.889, 13.742], [2.541, 13.431, 5.634], [2.271, 12.283, 10.031], [6.496, 2.965, 5.448], [11.606, 0.163, 1.807], [2.146, 7.116, 7.958], [6.479, 10.207, 1.813], [1.845, 6.497, 13.304], [5.831, 12.515, 8.254], [10.907, 11.052, 2.627], [0.807, 14.365, 7.634]]}}, "run_times": ["melt and quench on a learned NEP in LAMMPS, and an anneal on PET-MAD-S 1.6, 6 runs (100 atoms): 736 to 1,353 s each on 4 vCPUs (AMD EPYC).", "r²SCAN+rVV10 relaxation in VASP, 6 runs (100 atoms): 618 to 2,383 s each on 16 vCPUs (AMD EPYC, Intel Xeon).", "r²SCAN response to a field in VASP, with no result, 2 runs: 90 to 13,207 s each on 16 vCPUs (AMD EPYC, Intel Xeon).", "r²SCAN+rVV10 elastic constants in VASP, 6 runs (100 atoms): 852 to 1,643 s each on 16 vCPUs (AMD EPYC, Intel Xeon).", "HSE06 levels in VASP, 4 runs (100 atoms): 161 to 282 s each on 16 vCPUs (AMD EPYC, Intel Xeon).", "r²SCAN optical spectrum in VASP, 4 runs (100 atoms): 482 to 1,272 s each on 16 vCPUs (AMD EPYC, Intel Xeon).", "r²SCAN response to a field in VASP, 2 runs (100 atoms): 1,967 to 2,248 s each on 16 vCPUs (Intel Xeon).", "r²SCAN+rVV10 force constants in VASP, 2 runs (100 atoms): 687 to 1,129 s each on 16 vCPUs (AMD EPYC)."]}